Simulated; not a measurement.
{"formula": "Ba2Sr3CaMg2Si4O16", "space_group": "P3m1", "property": "lattice thermal conductivity", "of": {"temperature_K": 300}, "method": {"name": "harmonic phonons by finite displacements in r²SCAN", "program": "Our DFT code for the forces and phonopy 4.13 for the interpolation, with our own scripts for the force constants and sums", "known_error": "In our tests of r²SCAN, 11 of 136 crystals with a measured structure had an imaginary mode, and in 7 crystals whose lowest mode was at 20i to 73i cm⁻¹, VASP's lay within 9 cm⁻¹ of it."}, "notes": ["The remaining notes are on the crystal's structure and ground state.", "The gap in r²SCAN is typically 20 to 30% too narrow, by our tests."], "caution": "Some of these results are doubtful; see the notes after them.", "values": {"conductivity_W_per_m_K": null}, "structure": {"cell": {"a": 5.48, "c": 13.924}, "sites": [["Ba", "1a", 0, 0, 0], ["Ba", "1a", 0, 0, 0.4973], ["Sr", "1b", "1/3", "2/3", 0.1703], ["Sr", "1b", "1/3", "2/3", 0.6682], ["Sr", "1c", "2/3", "1/3", 0.8289], ["Ca", "1c", "2/3", "1/3", 0.3314], ["Mg", "1a", 0, 0, 0.2506], ["Mg", "1a", 0, 0, 0.7471], ["Si", "1b", "1/3", "2/3", 0.3853], ["Si", "1b", "1/3", "2/3", 0.8843], ["Si", "1c", "2/3", "1/3", 0.1157], ["Si", "1c", "2/3", "1/3", 0.6093], ["O", "1b", "1/3", "2/3", 0.5], ["O", "1b", "1/3", "2/3", 0.9991], ["O", "1c", "2/3", "1/3", 0.0006], ["O", "1c", "2/3", "1/3", 0.4935], ["O", "3d", 0.175, 0.825, 0.3382], ["O", "3d", 0.1748, 0.8252, 0.8369], ["O", "3d", 0.8248, 0.1752, 0.163], ["O", "3d", 0.8248, 0.1752, 0.6573]], "relaxed_in": "r²SCAN", "starting_structure": "a calculated one from the Materials Project"}, "ground_state": {"method": "r²SCAN", "program": "our DFT code", "energy_above_hull_meV_per_atom": 7, "magnetic_order": "none"}, "notes_on_the_results": {"notes": ["No conductivity was calculated, since the Boltzmann equation needs every phonon to be real.", "There are imaginary modes at 4 of the 4 wavevectors that were calculated. The lowest calculated mode is 136i cm⁻¹ at A. It has 100% of its kinetic energy on O, and moves the atoms mostly perpendicular to c. O moves furthest. So the crystal would distort at 0 K, unless zero-point motion prevents it. Heat can make such a structure stable, which harmonic phonons can't show."]}, "run_times": {"this_property": ["Our DFT code, r²SCAN single point (28 atoms, 72 k-points): 17 s on 4 vCPUs (AMD EPYC).", "Our DFT code, r²SCAN single point, 176 runs: from 10 s (28 atoms, 72 k-points) to 2.0 min (56 atoms, 36 k-points) on 16 vCPUs, summing to 2.0 h.", "Our DFT code, r²SCAN DFPT permittivity and Born charges with their ground state (28 atoms, 36 k-points, further k-points of its own for the field's response): 31 s on 16 vCPUs (Intel Xeon).", "phonopy, phonon spectrum and thermal properties from given force constants (28 atoms): 8 s on 4 vCPUs (AMD EPYC).", "phonopy, phonon density of states from given force constants (28 atoms): 3 s on 4 vCPUs (AMD EPYC).", "Together these used 32 vCPU-hours."]}}